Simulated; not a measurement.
{"formula": "CsLiPu2Se4", "space_group": "Cmcm", "property": "refractive index and optical absorption", "method": {"name": "r²SCAN+rVV10 by independent particles, moved to HSE06's gap, without excitons, local fields, phonons or spin–orbit coupling", "program": "dft", "known_error": "We have no test on magnets, and in our tests on 54 other crystals with direct gaps over 1.2 eV, it missed the refractive index measured below the gap by 3% on average."}, "notes": ["Spin–orbit coupling, which is left out, splits a partly filled f shell, and may change the gap and this spectrum markedly.", "The onsets share the error of HSE06's gap. We have no test on such magnets, and in our tests on four magnetic dioxides of actinides HSE06 missed the measured gap by 0.3 eV on average.", "The remaining notes are on the crystal's structure and ground state.", "A partly filled 5f shell has several states in r²SCAN, and a calculation can end in one that is up to 0.1 eV per atom above the lowest, with another gap and another ranking of the magnetic orders.", "r²SCAN puts the filled 5f levels of plutonium too high and the empty ones too low, so the real gap may be much wider than r²SCAN's.", "r²SCAN+rVV10 can choose the wrong magnetic order, or give one to a crystal that really has none."], "caution": "Some of these results are doubtful; see the notes after them.", "structure": {"cell": {"a": 4.294, "b": 14.637, "c": 14.744}, "sites": [["Cs", "4c", 0, 0.1082, 0.25], ["Li", "4c", 0, 0.8312, 0.25], ["Pu", "8f", 0, 0.3683, 0.0586], ["Se", "4a", 0, 0, 0], ["Se", "4c", 0, 0.4185, 0.25], ["Se", "8f", 0, 0.2569, 0.6051]], "relaxed_in": "r²SCAN+rVV10", "starting_structure": "a calculated one from the Alexandria database"}, "values": {"refractive_index_at_long_wavelengths": 2.43, "electronic_permittivity": 5.88, "refractive_index_at_589_nm": 2.49, "refractive_index_at_589_nm_by_polarisation": {"along a": 2.46, "along b": 2.47, "along c": 2.55}, "birefringence_at_long_wavelengths": 0.13, "birefringence_at_589_nm": 0.089, "abbe_number": null, "onset_of_direct_absorption_at_1_per_μm_eV": 1.81, "onset_above_band_gap_eV": 0.0, "onset_of_direct_absorption_at_10_per_μm_eV": 1.91, "direct_absorption_at_589_nm_per_μm": 6.1, "efficiency_of_an_ideal_solar_cell_0.5_μm_thick_by_direct_absorption_percent": 26.6}, "ground_state": {"method": "r²SCAN+rVV10", "program": "dft", "energy_above_hull_meV_per_atom": 0, "magnetic_order": "antiferromagnetic", "kind_of_order_is_decided_in_this_method": false}, "notes_on_the_results": {"notes": ["Every transition is moved up by 1.09 eV, which makes the least direct gap 1.81 eV, as in HSE06. That is also its band gap.", "The transition across r²SCAN+rVV10's least direct gap is weak: its Kane energy 2|p|²/m is 0.04 eV, as a mean over polarisations (0.00 along a, 0.09 along b and 0.03 along c). That is summed over the 2 transitions within about 0.03 eV of the lowest. The first transition at that point whose mean Kane energy is 1 eV or more lies 2.48 eV higher. But absorption is strong just above that gap, so the transition across the least direct gap doesn't describe the edge.", "The polarisations' onsets lie close together: their spread, from where one reaches 1 per μm to where all do, is 0.05 eV.", "Up to 9 eV, the mean ε₂, smoothed by 0.1 eV, has peaks of 2.1 at 2.0 eV, 2.0 at 2.4 eV, 6.6 at 5.6 eV and 6.6 at 8.2 eV.", "Light of 589 nm lies above the direct gap, so the index there is the real part of a complex one, which we haven't tested and which can change fast with the wavelength. The mean index doesn't rise from 656 nm to 486, where it is 3.05 and 2.51, so it has no Abbe number.", "Sunlight (AM1.5G) offers 19.4 mA/cm² above the band gap of 1.81 eV, of which a film 500 nm thick on a mirror, with no reflection at its front, absorbs 19.1. With only the radiative loss of a perfect absorber with that gap, a film's efficiency would be 26.6%. That is as uncertain as the absorption near the edge.", "The shift exceeds the gap that it corrects, so the strength of the absorption near the edge is uncertain. Where that absorption is strong, the index is uncertain too, even at long wavelengths. In a magnet one shift for all transitions is crude, and those within an ion's own shell, which colour many such crystals, are missing. With Pu, spin–orbit coupling could lower the edge by anything from almost nothing to about 1.2 eV, and no value from this spectrum is corrected for that. If p, d or f levels of Pu form a band edge, spin–orbit coupling mixes them, which can brighten a weak or forbidden transition, though not one that parity forbids. r²SCAN+rVV10 misplaces the f levels of Pu, so the transitions from or to them are unreliable.", "The remaining notes are on the crystal's structure and ground state.", "The ground state's moments on plutonium are the spins alone, without the orbital moments that spin–orbit coupling brings. The real moments on plutonium, and their order, may be quite different, or they may vanish.", "The magnetic order is undecided, since the lowest states are too close to rank with confidence.", "The gap depends on the order: in r²SCAN+rVV10 and on the same k-points, another state, with a net moment of 10.0 μB per formula unit, has a gap that is 0.47 eV narrower.", "The ground state's band edges weren't searched for again with spin–orbit coupling, so its gap with that may be too wide."]}, "run_times": {"this_property": ["HSE06 single point with band energies, 2 runs (32 atoms, 6 k-points, bands at 6 k-points, spin-polarised): 29 to 38 min each on 32 vCPUs (Intel Xeon).", "PBEsol+U single point, 2 runs (32 atoms, 4 k-points, spin-polarised): 1.7 to 2.5 min each on 4 vCPUs (Intel Xeon).", "PBEsol+U search for the lowest filling of the orbitals (32 atoms, 4 k-points, spin-polarised, light settings): 25 min on 16 vCPUs (Intel Xeon).", "r²SCAN+rVV10 single point with independent-particle optics, 2 runs (32 atoms, 40 k-points, spin-polarised): 3.5 min (1 k-point for the optics, 146 empty bands) and 2.3 h (259 empty bands, k·p interpolation between the k-points) on 16 vCPUs (Intel Xeon).", "Together these used 81 vCPU-hours."]}}